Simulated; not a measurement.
{"formula": "Mg2Ir3Si", "space_group": "R-3m", "property": "Bader charges", "method": {"name": "r²SCAN, with Bader's analysis of the density", "program": "our DFT code", "known_error": "In our tests on over 100 crystals, our DFT code's and VASP's mean charges of an element differed by 0.01 e in the median, and by about 0.3 e at most, in perchlorates, where our DFT code's match a calculation with all the electrons."}, "notes": ["A Bader charge is not an oxidation state: in a salt it's usually smaller, and in an alloy it also counts how the atoms share the space.", "Our own script averages the atoms' charges, and gives any maximum of the density on a bond between two like atoms of a non-metal or metalloid to those atoms.", "Electrons between the atoms, as in an electride, count as an atom's unless the density has a maximum there.", "The values leave out spin–orbit coupling."], "values": {"mean_charges_e": {"Mg": 1.65, "Ir": -1.46, "Si": 1.07}, "mean_basin_volumes_Å3": {"Mg": 5.6, "Ir": 23.8, "Si": 10.3}}, "structure": {"cell": {"a": 5.358, "c": 11.208}, "sites": [["Mg", "6c", 0, 0, 0.3751], ["Ir", "9d", 0.5, 0, 0.5], ["Si", "3a", 0, 0, 0]], "relaxed_in": "r²SCAN", "starting_structure": "a calculated one from the Alexandria database"}, "ground_state": {"method": "r²SCAN", "program": "our DFT code", "energy_above_hull_meV_per_atom": 85, "magnetic_order": "none"}, "notes_on_the_results": {"notes": ["The remaining notes are on the crystal's structure and ground state.", "The crystal lies 85 meV per atom above another structure of this formula, one built by analogy with a form of Mg₂Ir₃Sn, in space group Cmmm."]}, "run_times": {"this_property": ["Our DFT code, r²SCAN single point with Bader charges (6 atoms, 10×10×10 k-mesh): 21 s on 4 vCPUs (AMD EPYC)."]}}